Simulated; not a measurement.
{"formula": "KGaTe3", "space_group": "P1", "property": "relaxed structure and formation energy", "method": {"name": "r²SCAN+rVV10", "program": "dft"}, "notes": ["A learned potential took the relaxation's first steps, and DFT finished it. No distortion of lower symmetry was looked for, except any that an order of spins or orbitals brings, so the crystal may be unstable against one.", "The values with spin–orbit coupling rest on a further run, with no atom moved. All the others leave it out.", "The hull is built from a list of measured and predicted phases of these elements, in the same method. Most of those were relaxed by a learned potential and then loosely by DFT, which in a few left the potential's cell as it was.", "A label such as K1 counts that element's sites, in the structure's order.", "The formation energy is relative to bcc K, α-Ga and trigonal Te.", "Our list of phases has no other structure of this formula, so none was compared.", "The gap in r²SCAN+rVV10 is typically 20 to 30% too narrow, by our tests."], "structure": {"cell": {"a": 7.352, "b": 7.879, "c": 7.809, "alpha": 60.1, "beta": 75.02, "gamma": 86.83}, "sites": [["K", "1a", 0, 0, 0], ["K", "1a", 0.3565, 0.6208, 0.7067], ["Ga", "1a", 0.3511, 0.2445, 0.3665], ["Ga", "1a", 0.8267, 0.2677, 0.4543], ["Te", "1a", 0.0658, 1.0082, 0.4591], ["Te", "1a", 0.2819, 0.6125, 0.2565], ["Te", "1a", 0.4936, 0.0895, 0.6822], ["Te", "1a", 0.609, 0.2741, 0.0442], ["Te", "1a", 0.8433, 0.5176, 0.0696], ["Te", "1a", 0.9486, 0.4897, 0.5703]], "relaxed_in": "r²SCAN+rVV10", "before_relaxation": {"source": "a calculated one from the Alexandria database", "space_group": "P1", "cell": {"a": 7.468, "b": 7.924, "c": 8.014, "alpha": 62.69, "beta": 74.4, "gamma": 88.07}, "sites": [["K", "1a", 0, 0, 0], ["K", "1a", 0.3872, 0.6127, 0.6776], ["Ga", "1a", 0.347, 0.2376, 0.3554], ["Ga", "1a", 0.8307, 0.2483, 0.4544], ["Te", "1a", 0.0645, 0.9879, 0.4582], ["Te", "1a", 0.2588, 0.595, 0.2578], ["Te", "1a", 0.4855, 0.093, 0.659], ["Te", "1a", 0.6165, 0.2799, 0.0367], ["Te", "1a", 0.8794, 0.4926, 0.0776], ["Te", "1a", 0.9428, 0.4693, 0.5839]]}}, "values": {"formation_energy_eV_per_atom": -0.623, "energy_above_hull_meV_per_atom": 48, "cohesive_energy_eV_per_atom": 2.92, "band_gap_eV": 1.5, "gap_is_direct": false, "least_direct_gap_eV": 1.62, "density_g_per_cm3": 4.33, "volume_Å3_per_atom": 37.73, "magnetic_order": "none", "formation_energy_with_spin_orbit_eV_per_atom": -0.618, "band_gap_with_spin_orbit_eV": 1.41, "least_direct_gap_with_spin_orbit_eV": 1.54, "dimensions_of_bonding": 3, "is_polar": true, "nearest_neighbours_Å": {"Ga–Te": 2.59, "K–Te": 3.55}, "neighbours": {"K1": "8 Te at 3.55 to 4.19 Å [1 more Te at 4.43 Å]", "K2": "7 Te at 3.56 to 4.15 Å [2 more Te at 4.34 to 4.40 Å]", "Ga1 and Ga2": "4 Te at 2.59 to 2.64 Å [GaTe₄ tetrahedron, angles 102 to 116°]", "Te1": "2 Ga at 2.59 and 2.61 Å (92° apart) and 3 K (1 at 3.63, 1 at 3.77 and 1 at 4.09 Å)", "Te2 and Te6": "1 Ga at 2.62 to 2.64 Å, 1 Te at 2.78 Å (Ga–Te–Te 91 to 92°) and 3 K at 3.60 to 4.19 Å", "Te3": "2 Ga at 2.60 and 2.62 Å (92° apart) and 2 K at 3.70 and 3.78 Å", "Te4 and Te5": "1 Ga at 2.62 to 2.64 Å, 1 Te at 2.76 Å (Ga–Te–Te 90 to 93°) and 2 K at 3.55 to 3.93 Å"}, "shortest_distances_of_other_pairs_Å": {"Ga–Ga": 3.75}, "lowest_mixture_of_other_formulas": [{"formula": "KGaTe2", "space_group": "I4/mcm", "share_of_atoms": 0.8, "formation_energy_eV_per_atom": -0.839, "structure_is_by_analogy": true}, {"formula": "Te", "share_of_atoms": 0.2}], "energy_above_that_mixture_meV_per_atom": 48}, "notes_on_the_results": {"notes": ["Through its 4 Te, each Ga shares corners with 2 Ga (Ga–Te–Ga 92°). That count leaves out K.", "No moments survive from a start with parallel spins.", "The band gap is indirect, from a point near k = (−0.04, 0.15, 0.01) to a point near k = (0.27, 0.37, 0.48). The least direct gap lies at the zone-boundary point k = (0, 0.5, 0). Here k is in the reciprocal axes of the conventional cell."], "on_the_method": {"known_error": "On compounds with a large volume per atom in our tests, it missed measured formation enthalpies by 0.06 eV per atom and volumes by 1.7% on average. Its competing phases and elements may have used any of our builds. Put on one zero, their energies agreed within 0.13 meV per atom in nine of ten, but about one magnetic run in fifty ended in another state."}}, "run_times": {"relaxation_and_ground_state": ["The learned potential PET-MAD, first guess at the structure, which DFT may not use (10 atoms): 25 s on 4 vCPUs (AMD EPYC).", "r²SCAN+rVV10 single point (10 atoms, 3×3×3 k-mesh, spin-polarised): 22 s on 16 vCPUs (Intel Xeon).", "r²SCAN+rVV10 single point (10 atoms, 3×3×3 k-mesh): 28 s on 4 vCPUs (Intel Xeon).", "r²SCAN+rVV10 relaxation, 2 runs (10 atoms): 23 s (3×3×3 k-mesh, 13 steps) and 33 s (120 k-points, 2 steps) on 16 vCPUs.", "r²SCAN+rVV10 single point with band energies, 3 runs (10 atoms, 3×3×3 k-mesh): from 16 s (bands at 45 k-points) to 24 s (bands at 75 k-points) on 16 vCPUs (Intel Xeon), summing to 62 s.", "r²SCAN+rVV10+SOC single point with band energies (10 atoms, 3×3×3 k-mesh, bands at 15 k-points): 36 s on 16 vCPUs (Intel Xeon).", "Together these used 50 vCPU-minutes."]}}